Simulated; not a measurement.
{"material": "RhGa on Ge(001)", "family": "metallic compounds on silicon and germanium", "design": {"semiconductor": "Ge", "face": "(001)", "contact": "RhGa"}, "name": "RhGa on Ge(001)", "semiconductor": "Ge", "semiconductor_face": "(001)", "contact": "RhGa", "contact_structure": "relaxed from COD 1540930", "contact_space_group": "Pm-3m", "spin": "none, so any magnetic order is left out", "terminating_element": null, "segregated_element": null, "method": "Periodic cells of alternating semiconductor and contact, each with two interfaces and its own orientation of the contact, which takes the strain. The learned potential PET-MAD chose each cell's endings and arrangement. Our DFT code then relaxed all but the semiconductor's middle in r²SCAN (PAW, 480 eV). A barrier joins r²SCAN's Fermi level to the bulk's HSE06 band edges through the electrostatic potential in that middle, with spin–orbit coupling in the valence edge. It and the interface energy are means of the cell's two interfaces. The interface energy is against the bulk semiconductor and the strained contact, whose strain energy is the learned potential's, at the chemical potentials given, which are in the middle of any range that is left free, and against the pure element for any added atoms. That with no reservoir has each cell at the potentials that favour it least, of those that the two crystals allow. A relaxation has settled once its forces are under 0.12 eV/Å and the next step promises under 0.03 eV, or once they are under 0.35 eV/Å and two steps have gained under 0.03 eV.", "check_against_measurements": {"summary": "This method failed its comparison with measurements on such contacts. Against published barriers of 12 compound contacts on Si and Ge, half of them sputtered nitrides and most with one reading, it was 0.30 eV off (root mean square). The difference between two contacts was 0.36 eV off, which is worse than the 0.26 eV of predicting none, and had the right sign in only 7 of 18 pairs that differ by 0.2 eV or more. Three of the nitrides, including the worst miss, had an amorphous layer at the interface, which the calculation lacks, but it fails without them too. SiGe and interface energies are unchecked. So these values are this method's, and aren't known to be a real contact's.", "properties": {}}, "known_limit": "In the comparison with measurements, six of the seven contacts on Ge whose electron barriers were calculated under 0.35 eV measure 0.49 to 0.60 eV. So a low calculated electron barrier on Ge, or a high one for holes, is probably not a real contact's.", "notes": ["every interface is clean and at 0 K; the search lets the outer 3 to 4 Å of each crystal mix, which for a reactive metal can take up most or all of the contact, as that may be only 11 Å thick", "the search is short and can miss the lowest arrangement, and the barriers have no image lowering or band bending", "the k-mesh is shifted to leave out the zone's centre, so states at a band's very edge aren't sampled; a negative barrier means that the Fermi level lies in the band, and its size is rough", "VASP supplied the band edges' small steps from the k-mesh to the true extrema, and the spin–orbit shift"], "caution": "Some of these results are doubtful; see the notes after them.", "electron_barrier_eV": 0.57, "hole_barrier_eV": 0.08, "hse06_band_gap_eV": 0.65, "interface_energy_J_per_m2": 0.73, "interface_energy_with_no_reservoir_J_per_m2": 1.23, "values_are": "means over the cells", "cells_without_a_result": 0, "barrier_standard_error_eV": 0.07, "barrier_standard_error_is": "from the 0.14 eV by which such a contact's cells usually scatter", "chemical_potentials_against_the_elements_eV": {"Ge": 0.0, "Rh": -0.73, "Ga": -0.73}, "cells": [{"contact_face": "(100)", "contact_strains_percent": [-0.4, -0.4], "area_angstrom2": 80.5, "formula": "Ga36Ge76Rh47", "electron_barrier_eV": 0.62, "hole_barrier_eV": 0.03, "interface_energy_J_per_m2": 0.82, "rough_electron_barriers_at_the_semiconductors_upper_and_lower_faces_from_the_field_in_its_middle_eV": [0.54, 0.7], "depth_of_the_deepest_atom_whose_bonding_differs_from_the_bulks_angstrom": 5.6, "k_mesh": [4, 4, 1], "largest_force_eV_per_angstrom": 0.11, "relaxation_settled": true, "thickest_mixed_layer_angstrom": 1.2, "contact_atoms": 83, "contact_atoms_over_3.6_angstrom_from_the_semiconductors": 50, "structure_from_the_learned_potential": {"lattice_angstrom": [[4.013, 8.027, 0.0], [-8.027, 4.013, 0.0], [-5.17, -0.67, 35.19]], "species": ["Rh", "Rh", "Rh", "Rh", "Rh", "Rh", "Rh", "Rh", "Rh", "Ga", "Ga", "Ga", "Ga", "Ga", "Ga", "Ga", "Ga", "Ga", "Rh", "Rh", "Rh", "Rh", "Rh", "Rh", "Rh", "Rh", "Ge", "Ge", "Rh", "Ge", "Ge", "Ge", "Ge", "Ge", "Ge", "Ge", "Ge", "Ge", "Ge", "Ge", "Ge", "Ge", "Ge", "Ge", "Ge", "Ge", "Ge", "Ge", "Ge", "Ge", "Ge", "Ge", "Ge", "Ge", "Ge", "Ge", "Ge", "Ge", "Ge", "Ge", "Ge", "Ge", "Ge", "Ge", "Ge", "Ge", "Ge", "Ge", "Ge", "Ge", "Ge", "Ge", "Ge", "Ge", "Ge", "Ge", "Ge", "Ge", "Ge", "Ge", "Ge", "Ge", "Ge", "Ge", "Ge", "Ge", "Ge", "Ge", "Ge", "Ge", "Ge", "Ge", "Ge", "Ge", "Ge", "Rh", "Rh", "Ge", "Ge", "Ge", "Ge", "Ge", "Ge", "Ge", "Ge", "Rh", "Rh", "Rh", "Rh", "Rh", "Rh", "Rh", "Rh", "Rh", "Ga", "Ga", "Ga", "Ga", "Ga", "Ga", "Ga", "Ga", "Ga", "Rh", "Rh", "Rh", "Rh", "Rh", "Rh", "Rh", "Rh", "Rh", "Ga", "Ga", "Ga", "Ga", "Ga", "Ga", "Ga", "Ga", "Ga", "Rh", "Rh", "Rh", "Rh", "Rh", "Rh", "Rh", "Rh", "Rh", "Ga", "Ga", "Ga", "Ga", "Ga", "Ga", "Ga", "Ga", "Ga"], "cartesian_positions_angstrom": [[-0.968, 8.183, -15.392], [1.715, 6.844, -15.39], [-4.977, 6.825, -15.372], [0.359, 4.148, -15.364], [-2.318, 5.484, -15.343], [-6.317, 4.162, -15.371], [-3.621, 9.539, -15.316], [-0.969, 1.486, -15.287], [-3.659, 2.82, -15.274], [-0.303, 6.162, -13.927], [-5.612, 8.858, -13.872], [-7.0, 6.099, -13.81], [-4.346, 4.76, -13.792], [-2.984, 7.554, -13.766], [-4.206, 11.561, -13.742], [1.044, 8.885, -13.742], [-1.661, 10.291, -13.707], [-1.681, 3.467, -13.662], [-0.958, 8.178, -12.451], [-5.038, 6.797, -12.446], [1.737, 6.814, -12.446], [0.465, 4.192, -12.37], [-2.286, 5.54, -12.374], [-3.637, 9.583, -12.228], [-0.97, 1.472, -12.227], [-3.73, 2.791, -12.05], [-0.194, 6.224, -11.058], [-4.224, 4.999, -10.959], [-6.376, 3.863, -10.817], [0.905, 2.29, -10.826], [-5.457, 8.561, -10.749], [3.288, 7.369, -10.649], [-1.658, 9.583, -10.597], [-2.266, 2.094, -10.149], [-2.208, 5.912, -9.7], [2.019, 8.131, -8.624], [-2.057, 8.102, -8.588], [-6.045, 4.61, -8.514], [-6.035, 7.335, -8.517], [-1.965, 3.87, -8.449], [-0.016, 7.976, -7.187], [-4.043, 8.03, -7.127], [-0.033, 0.128, -7.114], [-4.033, 4.009, -7.117], [0.058, 3.962, -7.097], [-0.013, 10.0, -5.716], [-3.986, 6.019, -5.676], [-4.026, 10.085, -5.73], [-0.01, 2.03, -5.617], [0.014, 6.003, -5.707], [2.007, 6.02, -4.257], [-2.007, 2.007, -4.257], [-2.007, 6.02, -4.257], [-2.007, 10.033, -4.257], [-6.02, 6.02, -4.257], [2.007, 8.027, -2.838], [-2.007, 4.013, -2.838], [-2.007, 8.027, -2.838], [-6.02, 4.013, -2.838], [-6.02, 8.027, -2.838], [-4.013, 8.027, -1.419], [0.0, 0.0, -1.419], [0.0, 4.013, -1.419], [0.0, 8.027, -1.419], [-4.013, 4.013, -1.419], [-4.013, 10.033, 0.0], [0.0, 2.007, 0.0], [0.0, 6.02, 0.0], [0.0, 10.033, 0.0], [-4.013, 6.02, 0.0], [-2.007, 6.02, 1.419], [-2.007, 10.033, 1.419], [-6.02, 6.02, 1.419], [2.007, 6.02, 1.419], [-2.007, 2.007, 1.419], [-2.007, 8.027, 2.838], [-6.02, 4.013, 2.838], [-6.02, 8.027, 2.838], [2.007, 8.027, 2.838], [-2.007, 4.013, 2.838], [0.0, 4.013, 4.257], [0.0, 8.027, 4.257], [-4.013, 4.013, 4.257], [-4.013, 8.027, 4.257], [0.0, 0.0, 4.257], [0.007, 6.021, 5.682], [0.068, 10.01, 5.661], [-4.038, 6.006, 5.752], [-4.013, 10.05, 5.757], [-0.058, 2.022, 5.657], [-1.956, 6.781, 6.964], [1.942, 5.275, 7.014], [-1.734, 9.307, 7.167], [-6.312, 6.759, 7.185], [-1.992, 1.985, 7.226], [-4.343, 5.675, 8.165], [-3.729, 10.23, 8.21], [-6.153, 4.052, 8.771], [-2.694, 3.888, 8.922], [2.701, 8.147, 9.028], [0.18, 2.756, 9.25], [-0.245, 9.486, 9.266], [-4.184, 7.993, 9.273], [1.269, 5.519, 9.358], [-1.512, 6.709, 9.361], [-0.82, 4.675, 10.534], [0.54, 7.53, 10.608], [-4.751, 3.483, 10.728], [-2.158, 8.819, 10.761], [-7.525, 4.838, 10.769], [-2.158, 2.123, 10.796], [-4.838, 10.202, 10.867], [-6.119, 7.582, 10.905], [-3.43, 6.197, 10.902], [-2.756, 10.857, 12.236], [-5.48, 5.476, 12.256], [-0.137, 9.522, 12.28], [-2.776, 4.143, 12.267], [2.546, 8.177, 12.294], [-0.126, 2.8, 12.308], [-1.442, 6.848, 12.295], [1.202, 5.512, 12.324], [-4.115, 8.19, 12.36], [-0.784, 4.828, 13.772], [0.537, 7.51, 13.771], [-4.792, 3.494, 13.814], [-7.469, 4.817, 13.823], [-2.122, 8.862, 13.844], [-2.123, 2.15, 13.844], [-4.794, 10.192, 13.845], [-3.455, 6.157, 13.845], [-6.14, 7.494, 13.865], [-5.466, 5.492, 15.322], [-2.785, 4.161, 15.324], [-0.118, 2.822, 15.331], [-2.786, 10.855, 15.33], [-0.116, 9.515, 15.329], [2.558, 8.174, 15.324], [-4.127, 8.174, 15.337], [-1.452, 6.835, 15.323], [1.217, 5.501, 15.322], [-4.801, 3.491, 16.832], [-2.121, 2.158, 16.834], [-7.474, 4.825, 16.842], [-2.126, 8.847, 16.86], [0.551, 7.502, 16.799], [-4.796, 10.18, 16.848], [-3.457, 6.167, 16.824], [-0.785, 4.831, 16.838], [-6.14, 7.507, 16.83], [-5.47, 5.499, 18.337], [-2.785, 4.161, 18.352], [-0.115, 2.827, 18.365], [-2.804, 10.84, 18.382], [-0.12, 9.511, 18.338], [2.563, 8.166, 18.337], [-4.127, 8.186, 18.366], [-1.453, 6.843, 18.344], [1.228, 5.501, 18.343]]}, "structure_relaxed_in_r2scan": {"lattice_angstrom": [[4.013, 8.027, 0.0], [-8.027, 4.013, 0.0], [-5.156, -0.688, 35.158]], "species": ["Rh", "Rh", "Rh", "Rh", "Rh", "Rh", "Rh", "Rh", "Rh", "Ga", "Ga", "Ga", "Ga", "Ga", "Ga", "Ga", "Ga", "Ga", "Rh", "Rh", "Rh", "Rh", "Rh", "Rh", "Rh", "Rh", "Ge", "Ge", "Rh", "Ge", "Ge", "Ge", "Ge", "Ge", "Ge", "Ge", "Ge", "Ge", "Ge", "Ge", "Ge", "Ge", "Ge", "Ge", "Ge", "Ge", "Ge", "Ge", "Ge", "Ge", "Ge", "Ge", "Ge", "Ge", "Ge", "Ge", "Ge", "Ge", "Ge", "Ge", "Ge", "Ge", "Ge", "Ge", "Ge", "Ge", "Ge", "Ge", "Ge", "Ge", "Ge", "Ge", "Ge", "Ge", "Ge", "Ge", "Ge", "Ge", "Ge", "Ge", "Ge", "Ge", "Ge", "Ge", "Ge", "Ge", "Ge", "Ge", "Ge", "Ge", "Ge", "Ge", "Ge", "Ge", "Ge", "Rh", "Rh", "Ge", "Ge", "Ge", "Ge", "Ge", "Ge", "Ge", "Ge", "Rh", "Rh", "Rh", "Rh", "Rh", "Rh", "Rh", "Rh", "Rh", "Ga", "Ga", "Ga", "Ga", "Ga", "Ga", "Ga", "Ga", "Ga", "Rh", "Rh", "Rh", "Rh", "Rh", "Rh", "Rh", "Rh", "Rh", "Ga", "Ga", "Ga", "Ga", "Ga", "Ga", "Ga", "Ga", "Ga", "Rh", "Rh", "Rh", "Rh", "Rh", "Rh", "Rh", "Rh", "Rh", "Ga", "Ga", "Ga", "Ga", "Ga", "Ga", "Ga", "Ga", "Ga"], "cartesian_positions_angstrom": [[-0.975, 8.196, -15.371], [1.71, 6.864, -15.384], [-4.98, 6.845, -15.363], [0.357, 4.157, -15.353], [-2.327, 5.495, -15.327], [-6.332, 4.171, -15.387], [-3.633, 9.551, -15.301], [-0.977, 1.504, -15.261], [-3.665, 2.834, -15.254], [-0.311, 6.171, -13.922], [-5.617, 8.895, -13.844], [-6.988, 6.092, -13.766], [-4.378, 4.781, -13.775], [-2.986, 7.576, -13.742], [-4.186, 11.582, -13.683], [1.037, 8.906, -13.711], [-1.674, 10.316, -13.682], [-1.701, 3.474, -13.626], [-0.958, 8.165, -12.442], [-5.029, 6.851, -12.462], [1.722, 6.844, -12.447], [0.447, 4.229, -12.397], [-2.305, 5.55, -12.367], [-3.617, 9.597, -12.215], [-0.97, 1.502, -12.225], [-3.765, 2.801, -12.072], [-0.206, 6.214, -11.055], [-4.3, 5.01, -10.985], [-6.379, 3.771, -10.787], [0.919, 2.29, -10.827], [-5.469, 8.546, -10.707], [3.28, 7.401, -10.633], [-1.655, 9.54, -10.57], [-2.243, 2.136, -10.163], [-2.241, 5.919, -9.698], [2.045, 8.192, -8.598], [-2.046, 8.096, -8.559], [-6.033, 4.576, -8.488], [-6.035, 7.253, -8.485], [-1.967, 3.871, -8.438], [0.001, 7.958, -7.174], [-4.061, 8.031, -7.123], [-0.016, 0.115, -7.083], [-4.034, 3.99, -7.102], [0.065, 3.948, -7.096], [-0.007, 9.988, -5.706], [-3.982, 6.014, -5.678], [-4.032, 10.071, -5.72], [-0.012, 2.027, -5.605], [0.017, 5.986, -5.702], [2.007, 6.02, -4.257], [-2.007, 2.007, -4.257], [-2.007, 6.02, -4.257], [-2.007, 10.033, -4.257], [-6.02, 6.02, -4.257], [2.007, 8.027, -2.838], [-2.007, 4.013, -2.838], [-2.007, 8.027, -2.838], [-6.02, 4.013, -2.838], [-6.02, 8.027, -2.838], [-4.013, 8.027, -1.419], [0.0, 0.0, -1.419], [0.0, 4.013, -1.419], [0.0, 8.027, -1.419], [-4.013, 4.013, -1.419], [-4.013, 10.033, 0.0], [0.0, 2.007, 0.0], [0.0, 6.02, 0.0], [0.0, 10.033, 0.0], [-4.013, 6.02, 0.0], [-2.007, 6.02, 1.419], [-2.007, 10.033, 1.419], [-6.02, 6.02, 1.419], [2.007, 6.02, 1.419], [-2.007, 2.007, 1.419], [-2.007, 8.027, 2.838], [-6.02, 4.013, 2.838], [-6.02, 8.027, 2.838], [2.007, 8.027, 2.838], [-2.007, 4.013, 2.838], [0.0, 4.013, 4.257], [0.0, 8.027, 4.257], [-4.013, 4.013, 4.257], [-4.013, 8.027, 4.257], [0.0, 0.0, 4.257], [-0.002, 6.021, 5.672], [0.06, 10.017, 5.657], [-4.027, 6.002, 5.758], [-4.025, 10.048, 5.725], [-0.056, 2.023, 5.657], [-1.956, 6.8, 6.969], [1.935, 5.28, 7.002], [-1.742, 9.324, 7.164], [-6.323, 6.778, 7.198], [-1.997, 1.992, 7.236], [-4.349, 5.719, 8.179], [-3.778, 10.25, 8.147], [-6.176, 4.066, 8.751], [-2.696, 3.909, 8.948], [2.686, 8.148, 9.044], [0.128, 2.767, 9.25], [-0.274, 9.48, 9.269], [-4.159, 8.043, 9.276], [1.28, 5.528, 9.36], [-1.528, 6.696, 9.37], [-0.796, 4.718, 10.607], [0.542, 7.513, 10.63], [-4.726, 3.484, 10.683], [-2.132, 8.771, 10.814], [-7.526, 4.832, 10.762], [-2.135, 2.124, 10.827], [-4.802, 10.18, 10.86], [-6.112, 7.577, 10.875], [-3.454, 6.192, 10.898], [-2.732, 10.851, 12.199], [-5.491, 5.471, 12.221], [-0.127, 9.53, 12.268], [-2.774, 4.141, 12.253], [2.548, 8.161, 12.272], [-0.118, 2.795, 12.294], [-1.443, 6.839, 12.298], [1.214, 5.499, 12.305], [-4.115, 8.183, 12.349], [-0.785, 4.824, 13.778], [0.547, 7.505, 13.768], [-4.785, 3.503, 13.806], [-7.464, 4.803, 13.815], [-2.117, 8.867, 13.86], [-2.114, 2.144, 13.849], [-4.796, 10.183, 13.848], [-3.452, 6.152, 13.845], [-6.139, 7.482, 13.856], [-5.465, 5.488, 15.31], [-2.783, 4.154, 15.318], [-0.11, 2.813, 15.319], [-2.781, 10.851, 15.322], [-0.113, 9.516, 15.312], [2.564, 8.169, 15.312], [-4.127, 8.168, 15.328], [-1.451, 6.832, 15.312], [1.219, 5.489, 15.308], [-4.79, 3.487, 16.825], [-2.114, 2.149, 16.828], [-7.469, 4.816, 16.834], [-2.123, 8.845, 16.865], [0.556, 7.499, 16.775], [-4.79, 10.173, 16.852], [-3.455, 6.166, 16.814], [-0.786, 4.819, 16.833], [-6.137, 7.502, 16.825], [-5.464, 5.495, 18.328], [-2.781, 4.158, 18.349], [-0.109, 2.822, 18.362], [-2.795, 10.835, 18.383], [-0.112, 9.503, 18.332], [2.562, 8.159, 18.333], [-4.124, 8.181, 18.363], [-1.448, 6.84, 18.34], [1.227, 5.495, 18.338]]}}, {"contact_face": "(110)", "contact_strains_percent": [0.2, -5.5], "area_angstrom2": 96.6, "formula": "Ga56Ge108Rh56", "electron_barrier_eV": 0.57, "hole_barrier_eV": 0.08, "interface_energy_J_per_m2": 0.5, "k_mesh": [4, 2, 1], "largest_force_eV_per_angstrom": 0.098, "relaxation_settled": true, "thickest_mixed_layer_angstrom": 0.0, "contact_atoms": 112, "contact_atoms_over_3.6_angstrom_from_the_semiconductors": 84, "structure_from_the_learned_potential": {"lattice_angstrom": [[8.027, 0.0, 0.0], [0.0, 12.04, 0.0], [-2.031, 6.014, 41.643]], "species": ["Ga", "Ga", "Ga", "Ga", "Ga", "Ga", "Ga", "Ga", "Rh", "Rh", "Rh", "Rh", "Rh", "Rh", "Rh", "Rh", "Rh", "Rh", "Rh", "Rh", "Ga", "Ga", "Ga", "Ga", "Ga", "Ga", "Ga", "Ga", "Rh", "Rh", "Rh", "Rh", "Ge", "Ge", "Ge", "Ge", "Ge", "Ge", "Ge", "Ge", "Ge", "Ge", "Ge", "Ge", "Ge", "Ge", "Ge", "Ge", "Ge", "Ge", "Ge", "Ge", "Ge", "Ge", "Ge", "Ge", "Ge", "Ge", "Ge", "Ge", "Ge", "Ge", "Ge", "Ge", "Ge", "Ge", "Ge", "Ge", "Ge", "Ge", "Ge", "Ge", "Ge", "Ge", "Ge", "Ge", "Ge", "Ge", "Ge", "Ge", "Ge", "Ge", "Ge", "Ge", "Ge", "Ge", "Ge", "Ge", "Ge", "Ge", "Ge", "Ge", "Ge", "Ge", "Ge", "Ge", "Ge", "Ge", "Ge", "Ge", "Ge", "Ge", "Ge", "Ge", "Ge", "Ge", "Ge", "Ge", "Ge", "Ge", "Ge", "Ge", "Ge", "Ge", "Ge", "Ge", "Ge", "Ge", "Ge", "Ge", "Ge", "Ge", "Ge", "Ge", "Ge", "Ge", "Ge", "Ge", "Ge", "Ge", "Ge", "Ge", "Ge", "Ge", "Ge", "Ge", "Ge", "Ge", "Ge", "Ge", "Rh", "Rh", "Rh", "Rh", "Ga", "Ga", "Ga", "Ga", "Ga", "Ga", "Ga", "Ga", "Rh", "Rh", "Rh", "Rh", "Rh", "Rh", "Rh", "Rh", "Rh", "Rh", "Rh", "Rh", "Ga", "Ga", "Ga", "Ga", "Ga", "Ga", "Ga", "Ga", "Rh", "Ga", "Rh", "Ga", "Rh", "Ga", "Rh", "Ga", "Rh", "Ga", "Rh", "Ga", "Rh", "Ga", "Rh", "Ga", "Rh", "Ga", "Rh", "Ga", "Rh", "Ga", "Rh", "Ga", "Rh", "Ga", "Rh", "Ga", "Rh", "Ga", "Rh", "Ga", "Rh", "Ga", "Rh", "Ga", "Rh", "Ga", "Rh", "Ga", "Rh", "Ga", "Rh", "Ga", "Rh", "Ga", "Rh", "Ga"], "cartesian_positions_angstrom": [[4.031, 12.043, -15.812], [8.044, 12.043, -15.812], [8.044, 3.017, -15.747], [8.044, 9.03, -15.75], [4.031, 3.017, -15.747], [4.031, 9.03, -15.749], [4.031, 6.023, -15.606], [8.044, 6.023, -15.605], [6.037, 10.534, -15.886], [2.023, 10.534, -15.886], [6.037, 1.513, -15.882], [2.024, 1.513, -15.882], [6.038, 7.514, -15.722], [2.024, 7.514, -15.722], [2.024, 4.533, -15.721], [6.037, 4.533, -15.721], [8.043, 10.558, -13.691], [4.03, 10.558, -13.691], [8.043, 1.492, -13.687], [4.029, 1.491, -13.687], [6.036, 9.074, -13.619], [2.023, 9.074, -13.619], [6.036, 2.978, -13.614], [2.023, 2.978, -13.614], [2.022, 6.026, -13.517], [6.035, 6.026, -13.517], [2.023, 12.045, -13.404], [6.036, 12.045, -13.404], [8.04, 7.595, -13.212], [8.04, 4.459, -13.208], [4.027, 7.595, -13.211], [4.027, 4.458, -13.208], [8.033, 9.531, -11.474], [8.034, 2.52, -11.472], [4.02, 9.531, -11.474], [4.021, 2.52, -11.472], [4.02, 6.028, -11.288], [8.034, 6.028, -11.288], [6.027, 9.89, -10.044], [2.015, 2.161, -10.043], [6.028, 2.161, -10.043], [2.013, 9.89, -10.044], [2.014, 6.027, -9.853], [6.027, 6.027, -9.853], [2.011, 12.046, -8.74], [6.024, 12.046, -8.74], [6.025, 8.029, -8.456], [2.012, 8.029, -8.456], [6.026, 4.025, -8.457], [2.012, 4.024, -8.457], [4.017, 12.043, -7.238], [8.03, 0.003, -7.238], [4.018, 8.038, -7.052], [8.031, 8.038, -7.052], [4.018, 4.011, -7.052], [8.031, 4.011, -7.052], [4.014, 1.97, -5.701], [4.014, 6.024, -5.656], [4.014, 10.077, -5.7], [0.001, 1.97, -5.701], [0.001, 6.024, -5.656], [0.001, 10.077, -5.701], [6.02, 10.033, -4.257], [6.02, 2.007, -4.257], [6.02, 6.02, -4.257], [2.007, 10.033, -4.257], [2.007, 2.007, -4.257], [2.007, 6.02, -4.257], [6.02, 12.04, -2.838], [6.02, 4.013, -2.838], [6.02, 8.027, -2.838], [2.007, 12.04, -2.838], [2.007, 4.013, -2.838], [2.007, 8.027, -2.838], [0.0, 8.027, -1.419], [0.0, 0.0, -1.419], [0.0, 4.013, -1.419], [4.013, 8.027, -1.419], [4.013, 0.0, -1.419], [4.013, 4.013, -1.419], [0.0, 10.033, 0.0], [0.0, 2.007, 0.0], [0.0, 6.02, 0.0], [4.013, 10.033, 0.0], [4.013, 2.007, 0.0], [4.013, 6.02, 0.0], [2.007, 6.02, 1.419], [2.007, 10.033, 1.419], [2.007, 2.007, 1.419], [6.02, 6.02, 1.419], [6.02, 10.033, 1.419], [6.02, 2.007, 1.419], [2.007, 8.027, 2.838], [2.007, 12.04, 2.838], [2.007, 4.013, 2.838], [6.02, 8.027, 2.838], [6.02, 12.04, 2.838], [6.02, 4.013, 2.838], [4.013, 4.013, 4.257], [4.013, 8.027, 4.257], [4.013, 0.0, 4.257], [8.027, 4.013, 4.257], [8.027, 8.027, 4.257], [8.027, 0.0, 4.257], [4.01, 6.02, 5.657], [4.01, 10.049, 5.698], [4.01, 1.99, 5.698], [8.023, 6.02, 5.657], [8.023, 10.049, 5.698], [8.023, 1.99, 5.698], [6.015, 6.016, 7.062], [2.002, 6.016, 7.062], [6.016, 10.074, 7.137], [6.016, 1.958, 7.137], [2.002, 1.958, 7.137], [2.002, 10.074, 7.137], [2.0, 4.009, 8.472], [6.012, 8.022, 8.472], [6.013, 4.009, 8.472], [1.999, 8.022, 8.472], [2.0, 12.036, 8.676], [6.013, 12.036, 8.676], [8.018, 4.016, 9.876], [8.018, 8.012, 9.877], [4.005, 4.016, 9.876], [4.005, 8.012, 9.877], [8.019, 12.033, 10.173], [4.006, 12.033, 10.174], [8.017, 6.012, 11.277], [4.003, 6.012, 11.277], [8.017, 2.153, 11.464], [4.003, 2.153, 11.464], [8.017, 9.872, 11.464], [4.004, 9.872, 11.465], [1.995, 6.013, 12.71], [6.008, 6.013, 12.71], [6.008, 2.513, 12.89], [1.995, 2.513, 12.89], [1.995, 9.512, 12.891], [6.009, 9.511, 12.891], [1.995, 4.444, 14.635], [1.995, 7.587, 14.633], [6.008, 7.586, 14.634], [6.009, 4.445, 14.635], [8.018, 12.031, 14.821], [4.005, 12.031, 14.821], [8.017, 6.015, 14.93], [4.003, 6.015, 14.93], [4.004, 2.964, 15.026], [8.017, 2.964, 15.026], [4.004, 9.063, 15.033], [8.018, 9.063, 15.033], [1.997, 1.479, 15.103], [6.01, 1.479, 15.103], [1.998, 10.546, 15.105], [6.012, 10.546, 15.105], [8.02, 4.522, 17.138], [4.006, 4.522, 17.138], [4.007, 7.502, 17.14], [8.02, 7.502, 17.14], [8.019, 1.502, 17.298], [4.005, 1.502, 17.298], [4.006, 10.523, 17.302], [8.019, 10.523, 17.302], [6.014, 6.012, 17.022], [2.0, 6.012, 17.022], [2.0, 9.018, 17.164], [6.013, 3.006, 17.162], [2.0, 3.006, 17.162], [6.014, 9.018, 17.164], [6.014, 12.032, 17.227], [2.0, 12.032, 17.227], [2.0, 7.515, 19.314], [4.007, 6.014, 19.303], [6.013, 7.515, 19.314], [8.02, 6.014, 19.303], [1.999, 10.529, 19.433], [4.007, 9.02, 19.361], [6.012, 10.529, 19.433], [8.02, 9.02, 19.361], [1.999, 1.499, 19.431], [4.006, 12.034, 19.408], [6.012, 1.499, 19.431], [8.02, 12.034, 19.408], [1.999, 4.512, 19.312], [4.006, 3.008, 19.359], [6.013, 4.512, 19.312], [8.02, 3.008, 19.359], [8.019, 7.519, 21.483], [2.0, 6.015, 21.474], [4.006, 7.519, 21.483], [6.013, 6.015, 21.474], [8.019, 10.532, 21.578], [2.0, 9.025, 21.53], [4.006, 10.532, 21.578], [6.013, 9.025, 21.53], [8.019, 1.499, 21.576], [2.0, 12.035, 21.584], [4.006, 1.499, 21.576], [6.013, 12.035, 21.584], [8.019, 4.511, 21.481], [2.0, 3.005, 21.528], [4.006, 4.511, 21.481], [6.013, 3.005, 21.528], [6.012, 7.522, 23.628], [8.019, 6.017, 23.65], [1.999, 7.522, 23.628], [4.006, 6.017, 23.65], [6.012, 10.536, 23.747], [8.019, 9.031, 23.7], [1.999, 10.536, 23.747], [4.006, 9.031, 23.7], [6.012, 1.498, 23.746], [8.019, 12.036, 23.756], [1.999, 1.498, 23.746], [4.006, 12.036, 23.756], [6.012, 4.512, 23.626], [8.019, 3.002, 23.697], [1.998, 4.512, 23.626], [4.006, 3.002, 23.697]]}, "structure_relaxed_in_r2scan": {"lattice_angstrom": [[8.027, 0.0, 0.0], [0.0, 12.04, 0.0], [-2.023, 6.01, 41.664]], "species": ["Ga", "Ga", "Ga", "Ga", "Ga", "Ga", "Ga", "Ga", "Rh", "Rh", "Rh", "Rh", "Rh", "Rh", "Rh", "Rh", "Rh", "Rh", "Rh", "Rh", "Ga", "Ga", "Ga", "Ga", "Ga", "Ga", "Ga", "Ga", "Rh", "Rh", "Rh", "Rh", "Ge", "Ge", "Ge", "Ge", "Ge", "Ge", "Ge", "Ge", "Ge", "Ge", "Ge", "Ge", "Ge", "Ge", "Ge", "Ge", "Ge", "Ge", "Ge", "Ge", "Ge", "Ge", "Ge", "Ge", "Ge", "Ge", "Ge", "Ge", "Ge", "Ge", "Ge", "Ge", "Ge", "Ge", "Ge", "Ge", "Ge", "Ge", "Ge", "Ge", "Ge", "Ge", "Ge", "Ge", "Ge", "Ge", "Ge", "Ge", "Ge", "Ge", "Ge", "Ge", "Ge", "Ge", "Ge", "Ge", "Ge", "Ge", "Ge", "Ge", "Ge", "Ge", "Ge", "Ge", "Ge", "Ge", "Ge", "Ge", "Ge", "Ge", "Ge", "Ge", "Ge", "Ge", "Ge", "Ge", "Ge", "Ge", "Ge", "Ge", "Ge", "Ge", "Ge", "Ge", "Ge", "Ge", "Ge", "Ge", "Ge", "Ge", "Ge", "Ge", "Ge", "Ge", "Ge", "Ge", "Ge", "Ge", "Ge", "Ge", "Ge", "Ge", "Ge", "Ge", "Ge", "Ge", "Ge", "Ge", "Rh", "Rh", "Rh", "Rh", "Ga", "Ga", "Ga", "Ga", "Ga", "Ga", "Ga", "Ga", "Rh", "Rh", "Rh", "Rh", "Rh", "Rh", "Rh", "Rh", "Rh", "Rh", "Rh", "Rh", "Ga", "Ga", "Ga", "Ga", "Ga", "Ga", "Ga", "Ga", "Rh", "Ga", "Rh", "Ga", "Rh", "Ga", "Rh", "Ga", "Rh", "Ga", "Rh", "Ga", "Rh", "Ga", "Rh", "Ga", "Rh", "Ga", "Rh", "Ga", "Rh", "Ga", "Rh", "Ga", "Rh", "Ga", "Rh", "Ga", "Rh", "Ga", "Rh", "Ga", "Rh", "Ga", "Rh", "Ga", "Rh", "Ga", "Rh", "Ga", "Rh", "Ga", "Rh", "Ga", "Rh", "Ga", "Rh", "Ga"], "cartesian_positions_angstrom": [[4.023, 12.045, -15.79], [8.036, 12.045, -15.79], [8.036, 3.012, -15.743], [8.036, 9.038, -15.743], [4.023, 3.012, -15.743], [4.023, 9.038, -15.743], [4.022, 6.025, -15.606], [8.036, 6.025, -15.606], [6.029, 10.54, -15.882], [2.016, 10.54, -15.882], [6.029, 1.51, -15.882], [2.016, 1.51, -15.882], [6.029, 7.516, -15.663], [2.016, 7.516, -15.663], [2.016, 4.534, -15.663], [6.029, 4.534, -15.663], [8.036, 10.54, -13.68], [4.023, 10.54, -13.68], [8.036, 1.509, -13.68], [4.023, 1.509, -13.68], [6.029, 9.068, -13.591], [2.016, 9.068, -13.591], [6.029, 2.98, -13.591], [2.016, 2.98, -13.591], [2.016, 6.024, -13.468], [6.029, 6.024, -13.468], [2.016, 12.044, -13.391], [6.029, 12.044, -13.391], [8.036, 7.58, -13.231], [8.036, 4.469, -13.232], [4.022, 7.58, -13.231], [4.022, 4.469, -13.232], [8.034, 9.486, -11.469], [8.034, 2.562, -11.469], [4.02, 9.486, -11.469], [4.02, 2.562, -11.469], [4.02, 6.024, -11.284], [8.034, 6.024, -11.284], [6.026, 9.894, -10.04], [2.013, 2.152, -10.04], [6.026, 2.152, -10.04], [2.013, 9.894, -10.04], [2.013, 6.023, -9.85], [6.026, 6.023, -9.85], [2.011, 12.043, -8.722], [6.024, 12.043, -8.722], [6.024, 8.026, -8.454], [2.011, 8.026, -8.454], [6.024, 4.019, -8.453], [2.011, 4.019, -8.453], [4.017, 12.042, -7.228], [8.03, 0.002, -7.228], [4.017, 8.031, -7.053], [8.03, 8.032, -7.053], [4.017, 4.012, -7.053], [8.03, 4.012, -7.053], [4.014, 1.974, -5.7], [4.014, 6.022, -5.655], [4.014, 10.069, -5.7], [0.001, 1.974, -5.7], [0.001, 6.022, -5.655], [0.001, 10.069, -5.7], [6.02, 10.033, -4.257], [6.02, 2.007, -4.257], [6.02, 6.02, -4.257], [2.007, 10.033, -4.257], [2.007, 2.007, -4.257], [2.007, 6.02, -4.257], [6.02, 12.04, -2.838], [6.02, 4.013, -2.838], [6.02, 8.027, -2.838], [2.007, 12.04, -2.838], [2.007, 4.013, -2.838], [2.007, 8.027, -2.838], [0.0, 8.027, -1.419], [0.0, 0.0, -1.419], [0.0, 4.013, -1.419], [4.013, 8.027, -1.419], [4.013, 0.0, -1.419], [4.013, 4.013, -1.419], [0.0, 10.033, 0.0], [0.0, 2.007, 0.0], [0.0, 6.02, 0.0], [4.013, 10.033, 0.0], [4.013, 2.007, 0.0], [4.013, 6.02, 0.0], [2.007, 6.02, 1.419], [2.007, 10.033, 1.419], [2.007, 2.007, 1.419], [6.02, 6.02, 1.419], [6.02, 10.033, 1.419], [6.02, 2.007, 1.419], [2.007, 8.027, 2.838], [2.007, 12.04, 2.838], [2.007, 4.013, 2.838], [6.02, 8.027, 2.838], [6.02, 12.04, 2.838], [6.02, 4.013, 2.838], [4.013, 4.013, 4.257], [4.013, 8.027, 4.257], [4.013, 0.0, 4.257], [8.027, 4.013, 4.257], [8.027, 8.027, 4.257], [8.027, 0.0, 4.257], [4.012, 6.02, 5.656], [4.012, 10.052, 5.697], [4.012, 1.988, 5.697], [8.025, 6.02, 5.657], [8.025, 10.052, 5.697], [8.025, 1.988, 5.697], [6.018, 6.018, 7.06], [2.005, 6.018, 7.06], [6.018, 10.072, 7.135], [6.018, 1.964, 7.135], [2.005, 1.964, 7.135], [2.005, 10.072, 7.135], [2.004, 4.014, 8.469], [6.017, 8.022, 8.47], [6.017, 4.014, 8.469], [2.004, 8.022, 8.47], [2.004, 12.038, 8.667], [6.017, 12.038, 8.667], [8.024, 4.016, 9.869], [8.024, 8.018, 9.87], [4.01, 4.016, 9.869], [4.01, 8.018, 9.87], [8.023, 12.037, 10.156], [4.01, 12.037, 10.156], [8.022, 6.016, 11.27], [4.009, 6.016, 11.27], [8.022, 2.152, 11.459], [4.009, 2.152, 11.459], [8.022, 9.882, 11.46], [4.009, 9.882, 11.46], [2.002, 6.015, 12.704], [6.015, 6.015, 12.704], [6.015, 2.558, 12.886], [2.002, 2.558, 12.886], [2.002, 9.473, 12.887], [6.015, 9.473, 12.887], [2.001, 4.459, 14.652], [2.001, 7.572, 14.652], [6.014, 7.572, 14.652], [6.015, 4.459, 14.652], [8.02, 12.035, 14.805], [4.007, 12.035, 14.805], [8.021, 6.015, 14.885], [4.008, 6.015, 14.885], [4.008, 2.97, 15.007], [8.021, 2.97, 15.007], [4.007, 9.06, 15.008], [8.021, 9.06, 15.008], [2.001, 1.499, 15.095], [6.014, 1.499, 15.095], [2.001, 10.531, 15.096], [6.014, 10.531, 15.096], [8.02, 4.523, 17.078], [4.007, 4.523, 17.078], [4.007, 7.506, 17.079], [8.02, 7.506, 17.079], [8.02, 1.499, 17.297], [4.007, 1.499, 17.297], [4.007, 10.53, 17.298], [8.02, 10.53, 17.298], [6.014, 6.015, 17.022], [2.0, 6.015, 17.022], [2.0, 9.028, 17.158], [6.014, 3.001, 17.158], [2.0, 3.001, 17.158], [6.014, 9.028, 17.158], [6.014, 12.035, 17.205], [2.0, 12.035, 17.205], [2.0, 7.518, 19.281], [4.007, 6.014, 19.277], [6.013, 7.518, 19.281], [8.02, 6.014, 19.277], [2.0, 10.531, 19.456], [4.007, 9.024, 19.353], [6.013, 10.531, 19.456], [8.02, 9.024, 19.353], [2.0, 1.498, 19.455], [4.007, 12.034, 19.418], [6.013, 1.498, 19.455], [8.02, 12.034, 19.418], [2.0, 4.511, 19.281], [4.007, 3.005, 19.353], [6.013, 4.511, 19.281], [8.02, 3.005, 19.353], [8.02, 7.518, 21.462], [2.0, 6.015, 21.466], [4.006, 7.518, 21.462], [6.013, 6.015, 21.466], [8.02, 10.531, 21.616], [2.0, 9.025, 21.539], [4.006, 10.531, 21.616], [6.013, 9.025, 21.539], [8.02, 1.498, 21.615], [2.0, 12.035, 21.612], [4.006, 1.498, 21.615], [6.013, 12.035, 21.612], [8.02, 4.511, 21.462], [2.0, 3.005, 21.539], [4.006, 4.511, 21.462], [6.013, 3.005, 21.539], [6.013, 7.518, 23.622], [8.02, 6.015, 23.661], [2.0, 7.518, 23.622], [4.006, 6.015, 23.661], [6.013, 10.531, 23.797], [8.02, 9.025, 23.725], [2.0, 10.532, 23.797], [4.006, 9.025, 23.725], [6.013, 1.498, 23.797], [8.02, 12.035, 23.802], [2.0, 1.498, 23.797], [4.006, 12.035, 23.802], [6.013, 4.512, 23.622], [8.02, 3.004, 23.725], [2.0, 4.512, 23.622], [4.006, 3.004, 23.725]]}}, {"contact_face": "(110)", "contact_strains_percent": [0.2, -5.5], "area_angstrom2": 48.3, "formula": "Ga27Ge44Rh31", "electron_barrier_eV": 0.7, "hole_barrier_eV": -0.05, "interface_energy_J_per_m2": 0.74, "rough_electron_barriers_at_the_semiconductors_upper_and_lower_faces_from_the_field_in_its_middle_eV": [0.83, 0.57], "k_mesh": [6, 4, 1], "largest_force_eV_per_angstrom": 0.093, "relaxation_settled": true, "thickest_mixed_layer_angstrom": 2.1, "contact_atoms": 58, "contact_atoms_over_3.6_angstrom_from_the_semiconductors": 36, "structure_from_the_learned_potential": {"lattice_angstrom": [[4.013, 4.013, 0.0], [-8.027, 4.013, 0.0], [-1.057, 2.942, 36.458]], "species": ["Ga", "Ga", "Ga", "Ga", "Rh", "Rh", "Rh", "Rh", "Rh", "Rh", "Ga", "Ga", "Rh", "Ge", "Rh", "Ga", "Ge", "Ge", "Rh", "Ge", "Ge", "Ge", "Ge", "Ge", "Ge", "Ge", "Ge", "Ge", "Ge", "Ge", "Ge", "Ge", "Ge", "Ge", "Ge", "Ge", "Ge", "Ge", "Ge", "Ge", "Ge", "Ge", "Ge", "Ge", "Ge", "Ge", "Ge", "Ge", "Ge", "Ge", "Ge", "Ge", "Ge", "Ge", "Ge", "Ge", "Ge", "Ge", "Ge", "Rh", "Rh", "Ge", "Rh", "Ga", "Ga", "Rh", "Ga", "Ga", "Rh", "Rh", "Rh", "Rh", "Rh", "Rh", "Ga", "Ga", "Ga", "Ga", "Rh", "Ga", "Rh", "Ga", "Rh", "Ga", "Rh", "Ga", "Rh", "Ga", "Rh", "Ga", "Rh", "Ga", "Rh", "Ga", "Rh", "Ga", "Rh", "Ga", "Rh", "Ga", "Rh", "Ga"], "cartesian_positions_angstrom": [[-3.657, 3.789, -13.28], [1.335, 2.783, -13.217], [-0.65, 0.778, -13.197], [-1.676, 5.787, -13.225], [0.836, 5.291, -13.314], [-1.162, 3.27, -13.313], [-6.17, 4.307, -13.177], [-4.162, 6.288, -13.131], [-4.627, 2.7, -11.103], [2.373, 3.735, -10.992], [-2.146, 2.22, -11.131], [-0.083, 4.202, -11.097], [-2.551, 4.649, -10.98], [-5.029, 5.193, -10.96], [0.43, 1.679, -10.855], [-3.158, 7.227, -10.921], [-1.635, 5.935, -9.006], [-1.102, 1.095, -8.928], [-6.007, 4.284, -8.793], [1.59, 2.722, -8.79], [-2.203, 3.546, -8.478], [-0.01, 3.945, -7.199], [-4.223, 4.031, -7.138], [-7.765, 4.091, -7.096], [-4.01, 6.04, -5.705], [0.003, 2.029, -5.632], [-0.006, 6.014, -5.72], [-2.007, 2.007, -4.257], [-2.007, 6.02, -4.257], [-6.02, 6.02, -4.257], [-2.007, 4.013, -2.838], [-6.02, 4.013, -2.838], [2.007, 4.013, -2.838], [0.0, 0.0, -1.419], [0.0, 4.013, -1.419], [-4.013, 4.013, -1.419], [0.0, 2.007, 0.0], [0.0, 6.02, 0.0], [-4.013, 6.02, 0.0], [-2.007, 6.02, 1.419], [2.007, 2.007, 1.419], [-2.007, 2.007, 1.419], [-6.02, 4.013, 2.838], [2.007, 4.013, 2.838], [-2.007, 4.013, 2.838], [0.0, 4.013, 4.257], [-4.013, 4.013, 4.257], [-8.027, 4.013, 4.257], [-0.0, 6.02, 5.739], [-3.945, 6.024, 5.669], [-0.075, 2.001, 5.667], [-6.026, 6.016, 6.912], [-2.013, 2.044, 7.213], [-2.006, 5.978, 7.212], [1.834, 3.891, 8.45], [-5.858, 4.128, 8.453], [-2.008, 4.01, 8.808], [0.569, 1.217, 10.045], [-4.594, 6.81, 10.047], [-4.105, 4.364, 10.135], [0.085, 3.658, 10.136], [-0.004, 6.018, 10.398], [-6.027, 6.025, 12.016], [-5.534, 3.532, 12.242], [1.518, 4.495, 12.248], [4.008, 4.016, 12.246], [-0.563, 2.523, 12.308], [-3.45, 5.502, 12.301], [-1.014, 5.033, 12.487], [-2.998, 2.988, 12.487], [-4.526, 4.529, 14.532], [0.544, 3.46, 14.546], [-1.48, 1.47, 14.521], [-2.507, 6.523, 14.51], [1.028, 0.993, 14.422], [-5.008, 6.994, 14.422], [0.018, 5.998, 14.567], [-1.988, 3.992, 14.607], [-0.946, 4.959, 16.733], [-0.44, 2.441, 16.698], [-3.966, 7.974, 16.646], [-3.457, 5.462, 16.669], [-2.94, 2.931, 16.738], [1.566, 4.446, 16.699], [-5.972, 5.967, 16.67], [-5.463, 3.455, 16.669], [-2.404, 6.412, 18.843], [-1.883, 3.887, 18.893], [-1.376, 1.37, 18.88], [-4.9, 6.901, 18.844], [-4.407, 4.4, 18.828], [0.122, 5.892, 18.899], [0.628, 3.38, 18.878], [-6.906, 4.896, 18.839], [-3.827, 7.839, 21.026], [-3.306, 5.308, 20.996], [-2.792, 2.788, 21.047], [1.713, 4.305, 21.083], [-5.822, 5.811, 21.029], [-5.317, 3.298, 21.001], [-0.78, 4.785, 21.056], [-0.295, 2.298, 21.084]]}, "structure_relaxed_in_r2scan": {"lattice_angstrom": [[4.013, 4.013, 0.0], [-8.027, 4.013, 0.0], [-0.993, 2.884, 36.453]], "species": ["Ga", "Ga", "Ga", "Ga", "Rh", "Rh", "Rh", "Rh", "Rh", "Rh", "Ga", "Ga", "Rh", "Ge", "Rh", "Ga", "Ge", "Ge", "Rh", "Ge", "Ge", "Ge", "Ge", "Ge", "Ge", "Ge", "Ge", "Ge", "Ge", "Ge", "Ge", "Ge", "Ge", "Ge", "Ge", "Ge", "Ge", "Ge", "Ge", "Ge", "Ge", "Ge", "Ge", "Ge", "Ge", "Ge", "Ge", "Ge", "Ge", "Ge", "Ge", "Ge", "Ge", "Ge", "Ge", "Ge", "Ge", "Ge", "Ge", "Rh", "Rh", "Ge", "Rh", "Ga", "Ga", "Rh", "Ga", "Ga", "Rh", "Rh", "Rh", "Rh", "Rh", "Rh", "Ga", "Ga", "Ga", "Ga", "Rh", "Ga", "Rh", "Ga", "Rh", "Ga", "Rh", "Ga", "Rh", "Ga", "Rh", "Ga", "Rh", "Ga", "Rh", "Ga", "Rh", "Ga", "Rh", "Ga", "Rh", "Ga", "Rh", "Ga"], "cartesian_positions_angstrom": [[-3.678, 3.809, -13.259], [1.31, 2.789, -13.221], [-0.664, 0.799, -13.209], [-1.693, 5.806, -13.192], [0.815, 5.317, -13.296], [-1.19, 3.299, -13.302], [-6.182, 4.305, -13.153], [-4.184, 6.284, -13.113], [-4.621, 2.73, -11.058], [2.373, 3.741, -11.051], [-2.124, 2.216, -11.102], [-0.079, 4.202, -11.088], [-2.521, 4.641, -10.975], [-5.016, 5.218, -10.907], [0.467, 1.644, -10.877], [-3.146, 7.223, -10.929], [-1.713, 5.94, -8.974], [-1.03, 1.029, -8.948], [-5.99, 4.296, -8.781], [1.598, 2.758, -8.802], [-2.197, 3.524, -8.506], [-0.019, 3.935, -7.192], [-4.21, 4.03, -7.139], [-7.713, 4.076, -7.06], [-4.017, 6.023, -5.698], [-0.002, 2.024, -5.626], [0.004, 6.016, -5.722], [-2.007, 2.007, -4.257], [-2.007, 6.02, -4.257], [-6.02, 6.02, -4.257], [-2.007, 4.013, -2.838], [-6.02, 4.013, -2.838], [2.007, 4.013, -2.838], [0.0, 0.0, -1.419], [0.0, 4.013, -1.419], [-4.013, 4.013, -1.419], [0.0, 2.007, 0.0], [0.0, 6.02, 0.0], [-4.013, 6.02, 0.0], [-2.007, 6.02, 1.419], [2.007, 2.007, 1.419], [-2.007, 2.007, 1.419], [-6.02, 4.013, 2.838], [2.007, 4.013, 2.838], [-2.007, 4.013, 2.838], [0.0, 4.013, 4.257], [-4.013, 4.013, 4.257], [-8.027, 4.013, 4.257], [-0.002, 6.019, 5.728], [-3.95, 6.026, 5.659], [-0.065, 2.0, 5.66], [-6.02, 6.016, 6.913], [-2.003, 2.035, 7.2], [-2.014, 5.982, 7.2], [1.815, 3.899, 8.443], [-5.835, 4.119, 8.444], [-2.008, 4.009, 8.783], [0.568, 1.19, 10.06], [-4.586, 6.825, 10.062], [-4.105, 4.355, 10.137], [0.084, 3.662, 10.134], [0.0, 6.014, 10.364], [-6.028, 6.023, 12.064], [-5.531, 3.522, 12.221], [1.52, 4.495, 12.222], [4.015, 4.008, 12.314], [-0.567, 2.502, 12.271], [-3.441, 5.511, 12.27], [-1.019, 5.034, 12.479], [-2.987, 2.976, 12.481], [-4.523, 4.517, 14.504], [0.542, 3.463, 14.508], [-1.474, 1.467, 14.533], [-2.502, 6.51, 14.53], [1.033, 0.992, 14.423], [-5.007, 6.983, 14.424], [0.021, 5.994, 14.542], [-1.988, 3.984, 14.582], [-0.945, 4.956, 16.709], [-0.444, 2.444, 16.684], [-3.965, 7.974, 16.654], [-3.465, 5.457, 16.659], [-2.948, 2.933, 16.72], [1.564, 4.447, 16.684], [-5.978, 5.973, 16.654], [-5.463, 3.46, 16.657], [-2.412, 6.424, 18.826], [-1.899, 3.891, 18.874], [-1.379, 1.37, 18.869], [-4.909, 6.907, 18.849], [-4.421, 4.417, 18.811], [0.115, 5.904, 18.883], [0.616, 3.387, 18.859], [-6.913, 4.904, 18.843], [-3.827, 7.841, 21.025], [-3.304, 5.307, 20.997], [-2.794, 2.786, 21.021], [1.713, 4.304, 21.089], [-5.821, 5.81, 21.028], [-5.315, 3.298, 21.007], [-0.788, 4.785, 21.027], [-0.297, 2.293, 21.097]]}}, {"contact_face": "(100)", "contact_strains_percent": [-5.5, -5.5], "area_angstrom2": 64.4, "formula": "Ga32Ge60Rh40", "electron_barrier_eV": 0.4, "hole_barrier_eV": 0.25, "interface_energy_J_per_m2": 0.88, "k_mesh": [4, 4, 1], "largest_force_eV_per_angstrom": 0.019, "relaxation_settled": true, "thickest_mixed_layer_angstrom": 0.0, "contact_atoms": 72, "contact_atoms_over_3.6_angstrom_from_the_semiconductors": 48, "structure_from_the_learned_potential": {"lattice_angstrom": [[8.027, 0.0, 0.0], [0.0, 8.027, 0.0], [-4.023, -4.01, 35.846]], "species": ["Rh", "Rh", "Rh", "Rh", "Rh", "Rh", "Rh", "Rh", "Ga", "Ga", "Ga", "Ga", "Ga", "Ga", "Ga", "Ga", "Rh", "Rh", "Rh", "Rh", "Rh", "Rh", "Rh", "Rh", "Ge", "Ge", "Ge", "Ge", "Ge", "Ge", "Ge", "Ge", "Ge", "Ge", "Ge", "Ge", "Ge", "Ge", "Ge", "Ge", "Ge", "Ge", "Ge", "Ge", "Ge", "Ge", "Ge", "Ge", "Ge", "Ge", "Ge", "Ge", "Ge", "Ge", "Ge", "Ge", "Ge", "Ge", "Ge", "Ge", "Ge", "Ge", "Ge", "Ge", "Ge", "Ge", "Ge", "Ge", "Ge", "Ge", "Ge", "Ge", "Ge", "Ge", "Ge", "Ge", "Ge", "Ge", "Ge", "Ge", "Ge", "Ge", "Ge", "Ge", "Rh", "Rh", "Rh", "Rh", "Rh", "Rh", "Rh", "Rh", "Ga", "Ga", "Ga", "Ga", "Ga", "Ga", "Ga", "Ga", "Rh", "Rh", "Rh", "Rh", "Rh", "Rh", "Rh", "Rh", "Ga", "Ga", "Ga", "Ga", "Ga", "Ga", "Ga", "Ga", "Rh", "Rh", "Rh", "Rh", "Rh", "Rh", "Rh", "Rh", "Ga", "Ga", "Ga", "Ga", "Ga", "Ga", "Ga", "Ga"], "cartesian_positions_angstrom": [[4.014, 6.019, -14.686], [4.014, 2.006, -14.686], [8.027, 6.02, -14.686], [8.027, 2.005, -14.686], [6.021, 4.012, -14.65], [2.008, 8.025, -14.649], [2.007, 4.012, -14.649], [6.02, 8.025, -14.649], [6.021, 6.02, -13.079], [2.007, 6.02, -13.079], [6.021, 2.006, -13.079], [2.007, 2.006, -13.079], [4.015, 4.014, -12.964], [8.028, 4.014, -12.964], [8.028, 8.027, -12.964], [4.015, 8.027, -12.964], [8.026, 6.021, -11.461], [4.013, 6.02, -11.461], [4.013, 2.007, -11.461], [8.026, 2.007, -11.461], [2.008, 4.014, -11.39], [6.021, 4.014, -11.39], [6.021, 8.028, -11.388], [2.008, 8.027, -11.388], [6.018, 6.021, -9.974], [2.005, 2.008, -9.974], [2.005, 6.02, -9.974], [6.018, 2.008, -9.974], [2.012, 8.028, -8.534], [6.025, 8.028, -8.534], [2.012, 4.015, -8.533], [6.025, 4.015, -8.533], [4.018, 0.004, -7.121], [4.019, 4.017, -7.121], [8.032, 0.004, -7.121], [8.032, 4.017, -7.121], [4.013, 6.024, -5.686], [4.013, 2.01, -5.686], [0.0, 6.023, -5.687], [0.0, 2.01, -5.686], [6.02, 2.007, -4.257], [6.02, 6.02, -4.257], [2.007, 2.007, -4.257], [2.007, 6.02, -4.257], [6.02, 4.013, -2.838], [6.02, 8.027, -2.838], [2.007, 4.013, -2.838], [2.007, 8.027, -2.838], [0.0, 0.0, -1.419], [0.0, 4.013, -1.419], [4.013, 0.0, -1.419], [4.013, 4.013, -1.419], [0.0, 2.007, 0.0], [0.0, 6.02, 0.0], [4.013, 2.007, 0.0], [4.013, 6.02, 0.0], [2.007, 6.02, 1.419], [2.007, 2.007, 1.419], [6.02, 6.02, 1.419], [6.02, 2.007, 1.419], [2.007, 8.027, 2.838], [2.007, 4.013, 2.838], [6.02, 8.027, 2.838], [6.02, 4.013, 2.838], [4.013, 4.013, 4.257], [4.013, 0.0, 4.257], [8.027, 4.013, 4.257], [8.027, 0.0, 4.257], [4.01, 6.019, 5.688], [4.01, 2.006, 5.688], [8.023, 6.019, 5.689], [8.023, 2.006, 5.688], [6.015, 6.013, 7.12], [2.003, 6.013, 7.119], [6.015, 2.0, 7.12], [2.003, 2.001, 7.119], [6.015, 4.005, 8.531], [2.002, 8.019, 8.531], [6.016, 8.018, 8.532], [2.003, 4.005, 8.532], [4.004, 8.025, 9.968], [4.005, 4.012, 9.968], [8.018, 8.025, 9.968], [8.017, 4.012, 9.968], [1.997, 4.011, 11.378], [6.01, 8.024, 11.379], [1.997, 8.024, 11.38], [6.01, 4.011, 11.381], [8.016, 2.004, 11.454], [4.002, 6.018, 11.454], [4.002, 2.004, 11.454], [8.016, 6.018, 11.454], [6.009, 2.005, 12.957], [1.996, 6.018, 12.957], [6.01, 6.019, 12.957], [1.996, 2.006, 12.957], [8.016, -0.001, 13.073], [4.003, -0.001, 13.073], [8.017, 4.012, 13.073], [4.003, 4.012, 13.073], [6.01, 4.013, 14.64], [6.01, -0.0, 14.64], [1.997, -0.0, 14.64], [1.997, 4.013, 14.642], [8.017, 2.006, 14.68], [8.017, 6.02, 14.68], [4.003, 6.02, 14.68], [4.003, 2.006, 14.68], [6.011, 6.021, 16.28], [4.005, 4.014, 16.295], [6.011, 2.008, 16.281], [4.004, 0.001, 16.295], [1.997, 6.021, 16.281], [8.017, 4.014, 16.295], [1.997, 2.007, 16.281], [8.018, 0.001, 16.295], [4.004, 6.021, 17.92], [1.997, 4.014, 17.919], [4.004, 2.007, 17.92], [1.997, 0.001, 17.92], [8.017, 6.021, 17.919], [6.011, 4.014, 17.919], [8.017, 2.007, 17.92], [6.011, 0.001, 17.919], [6.011, 6.022, 19.544], [4.005, 4.016, 19.558], [6.011, 2.009, 19.544], [4.005, 0.002, 19.558], [1.998, 6.022, 19.544], [8.018, 4.016, 19.558], [1.998, 2.009, 19.544], [8.018, 0.002, 19.558]]}, "structure_relaxed_in_r2scan": {"lattice_angstrom": [[8.027, 0.0, 0.0], [0.0, 8.027, 0.0], [-4.02, -4.014, 35.769]], "species": ["Rh", "Rh", "Rh", "Rh", "Rh", "Rh", "Rh", "Rh", "Ga", "Ga", "Ga", "Ga", "Ga", "Ga", "Ga", "Ga", "Rh", "Rh", "Rh", "Rh", "Rh", "Rh", "Rh", "Rh", "Ge", "Ge", "Ge", "Ge", "Ge", "Ge", "Ge", "Ge", "Ge", "Ge", "Ge", "Ge", "Ge", "Ge", "Ge", "Ge", "Ge", "Ge", "Ge", "Ge", "Ge", "Ge", "Ge", "Ge", "Ge", "Ge", "Ge", "Ge", "Ge", "Ge", "Ge", "Ge", "Ge", "Ge", "Ge", "Ge", "Ge", "Ge", "Ge", "Ge", "Ge", "Ge", "Ge", "Ge", "Ge", "Ge", "Ge", "Ge", "Ge", "Ge", "Ge", "Ge", "Ge", "Ge", "Ge", "Ge", "Ge", "Ge", "Ge", "Ge", "Rh", "Rh", "Rh", "Rh", "Rh", "Rh", "Rh", "Rh", "Ga", "Ga", "Ga", "Ga", "Ga", "Ga", "Ga", "Ga", "Rh", "Rh", "Rh", "Rh", "Rh", "Rh", "Rh", "Rh", "Ga", "Ga", "Ga", "Ga", "Ga", "Ga", "Ga", "Ga", "Rh", "Rh", "Rh", "Rh", "Rh", "Rh", "Rh", "Rh", "Ga", "Ga", "Ga", "Ga", "Ga", "Ga", "Ga", "Ga"], "cartesian_positions_angstrom": [[4.013, 6.021, -14.675], [4.013, 2.007, -14.675], [8.027, 6.021, -14.675], [8.027, 2.007, -14.675], [6.02, 4.014, -14.608], [2.007, 8.028, -14.607], [2.007, 4.014, -14.608], [6.02, 8.028, -14.607], [6.02, 6.021, -13.063], [2.006, 6.021, -13.063], [6.02, 2.007, -13.063], [2.006, 2.007, -13.063], [4.014, 4.014, -12.922], [8.027, 4.014, -12.922], [8.027, 8.027, -12.922], [4.014, 8.027, -12.922], [8.026, 6.02, -11.426], [4.013, 6.02, -11.426], [4.013, 2.007, -11.426], [8.026, 2.007, -11.426], [2.007, 4.014, -11.388], [6.021, 4.014, -11.388], [6.021, 8.027, -11.388], [2.007, 8.027, -11.388], [6.018, 6.02, -9.97], [2.005, 2.007, -9.97], [2.005, 6.02, -9.97], [6.018, 2.007, -9.97], [2.009, 8.026, -8.54], [6.022, 8.026, -8.54], [2.009, 4.012, -8.539], [6.022, 4.012, -8.539], [4.015, 0.002, -7.127], [4.015, 4.015, -7.126], [8.028, 0.002, -7.127], [8.028, 4.015, -7.126], [4.014, 6.021, -5.697], [4.014, 2.008, -5.697], [0.001, 6.021, -5.697], [0.001, 2.008, -5.697], [6.02, 2.007, -4.257], [6.02, 6.02, -4.257], [2.007, 2.007, -4.257], [2.007, 6.02, -4.257], [6.02, 4.013, -2.838], [6.02, 8.027, -2.838], [2.007, 4.013, -2.838], [2.007, 8.027, -2.838], [0.0, 0.0, -1.419], [0.0, 4.013, -1.419], [4.013, 0.0, -1.419], [4.013, 4.013, -1.419], [0.0, 2.007, 0.0], [0.0, 6.02, 0.0], [4.013, 2.007, 0.0], [4.013, 6.02, 0.0], [2.007, 6.02, 1.419], [2.007, 2.007, 1.419], [6.02, 6.02, 1.419], [6.02, 2.007, 1.419], [2.007, 8.027, 2.838], [2.007, 4.013, 2.838], [6.02, 8.027, 2.838], [6.02, 4.013, 2.838], [4.013, 4.013, 4.257], [4.013, 0.0, 4.257], [8.027, 4.013, 4.257], [8.027, 0.0, 4.257], [4.011, 6.019, 5.698], [4.011, 2.006, 5.698], [8.024, 6.019, 5.698], [8.024, 2.006, 5.698], [6.016, 6.018, 7.129], [2.003, 6.018, 7.129], [6.016, 2.004, 7.129], [2.003, 2.005, 7.129], [6.017, 4.011, 8.544], [2.004, 8.024, 8.544], [6.017, 8.024, 8.544], [2.004, 4.011, 8.544], [4.009, 8.027, 9.978], [4.009, 4.014, 9.978], [8.022, 8.027, 9.978], [8.022, 4.014, 9.978], [2.001, 4.011, 11.396], [6.014, 8.025, 11.396], [2.001, 8.025, 11.396], [6.014, 4.011, 11.396], [8.021, 2.006, 11.435], [4.008, 6.019, 11.435], [4.008, 2.006, 11.435], [8.021, 6.019, 11.435], [6.014, 2.005, 12.932], [2.0, 6.018, 12.932], [6.014, 6.018, 12.932], [2.0, 2.005, 12.932], [8.02, -0.001, 13.073], [4.007, -0.001, 13.073], [8.02, 4.012, 13.073], [4.006, 4.013, 13.073], [6.012, 4.012, 14.619], [6.012, -0.001, 14.619], [1.999, -0.001, 14.619], [1.999, 4.012, 14.619], [8.019, 2.006, 14.688], [8.019, 6.019, 14.688], [4.006, 6.019, 14.688], [4.006, 2.006, 14.688], [6.013, 6.019, 16.254], [4.006, 4.013, 16.28], [6.013, 2.006, 16.254], [4.006, -0.0, 16.28], [1.999, 6.019, 16.254], [8.019, 4.013, 16.28], [1.999, 2.006, 16.254], [8.019, -0.0, 16.28], [4.006, 6.02, 17.893], [1.999, 4.013, 17.893], [4.006, 2.007, 17.893], [1.999, 0.0, 17.893], [8.019, 6.02, 17.893], [6.012, 4.013, 17.893], [8.019, 2.007, 17.893], [6.012, 0.0, 17.893], [6.013, 6.02, 19.504], [4.007, 4.013, 19.53], [6.013, 2.007, 19.504], [4.007, 0.0, 19.53], [2.0, 6.02, 19.504], [8.02, 4.013, 19.53], [2.0, 2.007, 19.504], [8.02, 0.0, 19.53]]}}], "notes_on_the_results": {"notes": ["at hole barriers under 0.02 eV the Fermi level is inside r²SCAN's own valence band, whose holes may hold the barrier up", "in 1 of its 4 cells the two crystals have mixed, so the interface isn't abrupt: the barrier there is that of the mixed layer found, and not of the contact's own crystal and face, and the interface energy includes the heat of that reaction, as far as this thin cell and short search let it go", "the search could add or remove atoms at the chemical potentials given, as if from a reservoir, and the interface energy includes what that gained; had the two crystals been their only source, with pure elements left over, the same cells would give 1.23 J/m², or less if those elements reacted in turn"]}, "run_times": ["structure search with the learned potential PET-MAD, 6 runs (102 to 220 atoms): 379 to 1,166 s each on 16 vCPUs (AMD EPYC, Intel Xeon).", "r²SCAN relaxation in our DFT code, 3 runs (102 to 159 atoms): 97 to 171 s each on 16 vCPUs (AMD EPYC).", "r²SCAN single point in our DFT code (159 atoms): 541 s on 60 vCPUs (AMD EPYC).", "r²SCAN relaxation in our DFT code (220 atoms): 358 s on 60 vCPUs (AMD EPYC).", "r²SCAN single point in our DFT code (220 atoms): 114 s on 60 vCPUs (AMD EPYC).", "r²SCAN single point in our DFT code, 2 runs (102 to 132 atoms): 276 to 327 s each on 16 vCPUs (Intel Xeon)."]}